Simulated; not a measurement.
{"formula": "LiSr2NH2", "space_group": "Pnma", "property": "Seebeck coefficient against doping and temperature", "of": {"carriers": "holes"}, "method": {"name": "Boltzmann equation at a constant relaxation time, on r²SCAN's bands with spin–orbit coupling", "program": "The DFT code and BoltzTraP2 26.3.1", "known_error": "In our only tests with gaps over 1 eV in r²SCAN, on three oxides and TiCoSb, whose gaps reach 2.2 eV, it fell short of all 14 measured coefficients, typically by a third. Our checks add no k-points between the lines that a note describes, so a value can occasionally be off by several times what they show, above all where many bands cross near an edge, as in a supercell."}, "notes": ["Each mass is that of one parabolic band with as many holes and the same conductivity or Seebeck coefficient.", "While one sign of carrier conducts, the coefficient depends on how the relaxation time changes with energy, and not on its length. The second set of values has scattering in proportion to the density of states, which in doped crystals missed measurements by more, nearly always falling short, and sometimes had the wrong sign.", "Doping only moves the Fermi level in the static crystal's bands, which is crude at 10²¹ per cm³. Phonon drag and polarons are left out, and whether the crystal can be so doped or so heated isn't calculated.", "The remaining notes are on the crystal's structure and ground state.", "The gap in r²SCAN is typically 20 to 30% too narrow, by our tests."], "caution": "Some of these results are doubtful; see the notes after them.", "values": {"net_doping_per_cm3": [1e+18, 1e+19, 1e+20, 1e+21], "seebeck_coefficient_microvolt_per_K": {"300 K": [842, 644, 446, 245], "600 K": [866, 667, 469, 268], "900 K": [873, 682, 484, 283]}, "seebeck_coefficient_with_scattering_by_density_of_states_microvolt_per_K": {"300 K": [842, 643, 445, 246], "600 K": [875, 677, 478, 278], "900 K": [835, 695, 497, 297]}, "seebeck_coefficient_by_axis_microvolt_per_K": {"a": {"300 K": [845, 646, 448, 247], "600 K": [866, 667, 469, 268], "900 K": [857, 683, 485, 285]}, "b": {"300 K": [842, 643, 445, 244], "600 K": [864, 665, 467, 266], "900 K": [873, 678, 479, 278]}, "c": {"300 K": [852, 653, 455, 258], "600 K": [null, null, null, null], "900 K": [null, null, null, null]}}, "conductivity_over_relaxation_time_1e18_per_ohm_m_s": {"300 K": [0.0042, 0.042, 0.42, 4.1], "600 K": [0.0029, 0.029, 0.29, 2.8], "900 K": [0.0022, 0.022, 0.21, 2.1]}, "conductivity_over_relaxation_time_by_axis_1e18_per_ohm_m_s": {"a": {"300 K": [0.0027, 0.027, 0.27, 2.7], "600 K": [0.0019, 0.019, 0.19, 1.9], "900 K": [0.0014, 0.014, 0.14, 1.4]}, "b": {"300 K": [0.0095, 0.095, 0.95, 9.2], "600 K": [0.0065, 0.065, 0.65, 6.3], "900 K": [0.0048, 0.048, 0.48, 4.6]}, "c": {"300 K": [0.00028, 0.0028, 0.028, 0.27], "600 K": [null, null, null, null], "900 K": [null, null, null, null]}}, "undoped_seebeck_coefficient_microvolt_per_K": {"900 K": -756}, "undoped_seebeck_coefficient_with_scattering_by_density_of_states_microvolt_per_K": {"900 K": -999}, "undoped_seebeck_coefficient_by_axis_microvolt_per_K": {"a": {"900 K": -969}, "b": {"900 K": -369}, "c": {"900 K": null}}, "undoped_conductivity_over_relaxation_time_1e18_per_ohm_m_s": {"900 K": 0.00035}, "undoped_conductivity_over_relaxation_time_by_axis_1e18_per_ohm_m_s": {"a": {"900 K": 0.00067}, "b": {"900 K": 0.00036}, "c": {"900 K": null}}, "undoped_carriers_of_each_sign_per_cm3": {"900 K": 2.5e+16}, "fermi_level_below_the_valence_band_top_eV": {"300 K": [-0.21, -0.15, -0.09, -0.03], "600 K": [-0.45, -0.33, -0.21, -0.09], "900 K": [-0.71, -0.53, -0.35, -0.17]}, "conductivity_mass_in_electron_masses": {"300 K": [6.8, 6.8, 6.8, 7.0], "600 K": [9.7, 9.7, 9.8, 10], "900 K": [13, 13, 13, 14]}, "seebeck_mass_in_electron_masses": {"300 K": [15, 15, 15, 14], "600 K": [8.9, 8.9, 8.9, 8.5], "900 K": [6.7, 6.7, 6.6, 6.4]}, "highest_power_factor_over_relaxation_time_1e10_W_per_m_K2_s": {"300 K": 24, "600 K": 20, "900 K": 17}, "doping_at_that_power_factor_per_cm3": {"300 K": 1e+21, "600 K": 1e+21, "900 K": 1e+21}, "seebeck_coefficient_at_that_power_factor_microvolt_per_K": {"300 K": 245, "600 K": 268, "900 K": 283}, "gap_of_these_bands_eV": 1.8}, "structure": {"cell": {"a": 7.23, "b": 3.797, "c": 14.646}, "sites": [["Li", "4c", 0.1199, 0.25, 0.2264], ["Sr", "4c", 0.1181, 0.25, 0.916], ["Sr", "4c", 0.1403, 0.25, 0.6043], ["N", "4c", 0.1278, 0.25, 0.0951], ["H", "4c", 0.1149, 0.25, 0.4308], ["H", "4c", 0.3575, 0.25, 0.7722]], "relaxed_in": "r²SCAN", "starting_structure": "a calculated one from the Materials Project"}, "ground_state": {"method": "r²SCAN", "program": "dft", "energy_above_hull_meV_per_atom": 46, "magnetic_order": "none"}, "notes_on_the_results": {"notes": ["The holes are so heavy that they may hop rather than move in bands, which the calculation assumes.", "The bands have a gap of 1.80 eV, against a gap of 1.80 eV without spin–orbit coupling.", "The sums count the calculated bands' states within 1.2 eV of the band edges, with BoltzTraP2's limit on the Fermi function's argument (fd._FD_XMAX) set to 60. For the second set, our script finds the mean squared velocity at each energy in bins of 0.005 meV, on up to eight randomly shifted k-meshes.", "BoltzTraP2 interpolated the bands from 450 k-points that symmetry leaves distinct, and misses further points near the edges by about 1 meV. The crystal's lattice planes lie up to 14.6 Å apart, so each k-point near a band edge was put on a line of 16 across the zone, at right angles to those planes. As a check, the sums were repeated with lines of half as many, and with a Fourier series that is smoother from one line to the next, each time with other random shifts. That changes the given tables of Seebeck coefficients and conductivities by 5% or less, with a coefficient's size taken as at least 86 μV/K and at most 500. Any that it changes by over 5%, or doesn't give, is null, as is an axis's coefficient wherever its conductivity is. So is any mass or power factor that rests on one, or itself changes by over 10%, or whose best doping isn't settled.", "At 900 K and light doping, the undoped crystal's own electrons and holes shrink the second set's values. Those values then hang on the gap.", "The undoped values hang on the gap, and the coefficient above all on the assumption that electrons and holes have the same relaxation time. At 900 K they hold only for a perfect crystal, since a real one's defects can outnumber so few carriers. At 300 and 600 K so few carriers cross the gap that they aren't given.", "The values without an axis are for grains of all orientations side by side. It can conduct under 5% as well along c as it does at best, so the coefficient there is of little use.", "The highest power factor is sought among the dopings of 10¹⁷ to 10²¹ per cm³ that give the coefficient the carriers' own sign, and leave the Fermi level within 0.5 eV of the gap. At 300, 600 and 900 K it is still rising at one of those limits."]}, "run_times": {"this_property": ["r²SCAN+SOC single point with band energies, 3 runs (24 atoms, 24 k-points): from 11 s (bands at 4 k-points) to 43 s (bands at 114 k-points) on 16 vCPUs (AMD EPYC), summing to 77 s.", "r²SCAN+SOC single point with band energies, 2 runs (24 atoms, 24 k-points, bands at 175 k-points): 2.4 to 12 min each on 16 vCPUs (Intel Xeon).", "BoltzTraP2, band interpolation and Boltzmann transport, 3 runs (24 atoms, 16 bands): from 17 s (249 irreducible k-points) to 40 s (450 irreducible k-points) on 4 vCPUs (AMD EPYC), summing to 77 s.", "Together these used 4.2 vCPU-hours."]}}